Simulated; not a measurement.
{"formula": "LiSrNb2O6F", "space_group": "I-4m2", "property": "orbital make-up of the electronic states", "method": {"name": "r²SCAN, with Löwdin's projections of the states", "program": "our DFT code", "known_error": "In our tests on 61 crystals, our DFT code and VASP agreed within 0.05 eV on a centre and 1 point on a share nine times in ten, but another choice of orbitals often changes a share by 10 to 60% of itself, and typically moves a centre by 0.1 eV, or by 0.3 for an early metal's d and 0.7 for a metal's p."}, "notes": ["Our DFT code projects the states on free atoms' orbitals, made orthogonal by Löwdin's method, and our own script averages over energy, so counts and shares are approximate.", "A shell's centre is the mean energy of the middle 80% of its filled states, over all its element's atoms, and its marks are the means around their 10% and 90% points. Its count includes its share of the bonds, so a formally empty shell has one too.", "What a shell has below the lowest energy that is counted, as in the 2s bands of N, O and F, is left out, so its count can be short.", "Energies are from the valence-band top, and states are counted down to −12 eV. A shell may have gaps between its marks, so its centre is a mean and needn't be a level. Weight in a distant band can pull a mark far out, and the centre too.", "The shares of the highest filled and the lowest empty state are means over any states that are degenerate with them. Those within 0.3 eV can differ, since a flatter band nearby can outweigh that state.", "The rest of the states lies in shells that aren't named, such as most elements' outer s, or in no orbital, as between the atoms. Most metals' empty p shells aren't projected on, so their neighbours' counts and shares take in part of that weight.", "The empty d shell of Sr is projected on for the shares, and not for the counts.", "The d shell of Sr is wide enough to take in part of the neighbours' states, so its weight in the filled states can be too high.", "The remaining notes are on the crystal's structure and ground state.", "The gap in r²SCAN is typically 20 to 30% too narrow, by our tests."], "values": {"filled_shells": {"Nb 4d": {"electrons_per_atom": 2.5, "centre_eV": -3.83, "lower_mark_eV": -5.1, "upper_mark_eV": -2.2}, "O 2p": {"electrons_per_atom": 4.9, "centre_eV": -2.42, "lower_mark_eV": -4.6, "upper_mark_eV": -1.1}, "F 2p": {"electrons_per_atom": 5.7, "centre_eV": -4.09, "lower_mark_eV": -5.3, "upper_mark_eV": -2.3}}, "shares_within_0.3_eV_of_the_valence_band_top_percent": {"O 2p": 98, "Sr 4d": 1, "the rest": 1}, "shares_within_0.3_eV_of_the_conduction_band_bottom_percent": {"Nb 4d": 95, "O 2p": 4, "Sr 4d": 1, "the rest": 1}, "shares_of_the_highest_filled_state_percent": {"O 2p": 100}, "shares_of_the_lowest_empty_state_percent": {"Nb 4d": 99, "Sr 4d": 1}}, "structure": {"cell": {"a": 3.827, "c": 20.312}, "sites": [["Li", "2a", 0, 0, 0], ["Sr", "2c", 0, 0.5, 0.25], ["Nb", "4f", 0, 0.5, 0.6307], ["O", "4e", 0, 0, 0.1553], ["O", "4e", 0, 0, 0.3429], ["O", "4f", 0, 0.5, 0.5437], ["F", "2d", 0, 0.5, 0.75]], "relaxed_in": "r²SCAN", "starting_structure": "a calculated one from the Materials Project"}, "ground_state": {"method": "r²SCAN", "program": "our DFT code", "energy_above_hull_meV_per_atom": 41, "magnetic_order": "none"}, "run_times": {"this_property": ["Our DFT code, r²SCAN single point with density of states, 2 runs (11 atoms, 7×7×7 k-mesh, 15×15×15 k-mesh for the density of states): 43 to 49 s each on 16 vCPUs (Intel Xeon).", "Of these, the runs added for the analysis of the shells (methods run: r²SCAN) used 13 vCPU-minutes.", "Of these, the runs added for the analysis of the band edges (methods run: r²SCAN) used 11 vCPU-minutes.", "A calculation may also rest on runs that weren't added for it."]}}